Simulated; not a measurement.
{"material": "amorphous SiO₂/largely crystalline HfO₂ with an oxide layer of 75% Zr and 25% Ga", "family": "dipole layers between amorphous silica and largely crystalline hafnia", "design": {"dopant": "Ga", "codopant": "Zr", "share": 75}, "added_cations_1e14_per_cm2": {"Ga": 1.81, "Zr": 5.44}, "method": "Learned potentials made this structure. NEP89 quenched the two films, and PET-MAD relaxed them, and then, with every mass set to 25 u, melted the middle of the stack at 5000 K, held it at 3200 K for 4.5 ps, cooled it to 1400 K in 9 ps and then to 100 K, and relaxed it. r²SCAN at 500 eV (PAW, Γ point, dipole correction) then relaxed it for up to 12 steps, towards 0.12 eV/Å. Atoms tagged 0 stayed where the potentials put them, and those tagged 2 moved as one body. The undoped stacks' and crystalline oxides' values were calculated beforehand in the DFT code, with the same PAW files. A threshold shift is the vacuum step of a blank, which is the same stack with a layer of HfO₂, less this stack's.", "check_against_measurements": "This method missed its check: for six elements, differences between mean shifts were 0.32 V off, where 0.25 was allowed and predicting no change gives 0.44. That supports a large change's direction, and not its size. The other quantities are unchecked. No measured shift was compared for Ga. No measured shift was compared for Zr.", "limits": "There is no silicon channel, gate metal or fixed charge, and the layer was put at the interface by hand. The potentials have no explicit long-range electrostatics. PET-MAD's energies favour large dipoles more than r²SCAN's do, so it probably exaggerates differences between layers. The slab's free faces can set its gap. The melt's height is fixed by an assumed volume for each oxide, which the added thickness mostly repeats.", "note": "This is one small glass. Its step scatters from glass to glass by 0.6 to 1.2 V, depending on the layer, so only the mean of many is a prediction. A state's shares are as the DFT code divides it among the atoms, and another division would give other shares.", "zero_of_the_shifts": "The blank only adds HfO₂ to HfO₂, which should shift nothing, yet its vacuum step lies 0.26 ± 0.05 V from that of the stack with no layer, for an unknown cause. So the zero of these shifts is unsure by about that much, and those from the blank were mostly more negative than the measured ones. This layer's mean shift is negative from the blank and positive from the stack with no layer, so the calculation doesn't show which way it moves a threshold.", "threshold_shift_of_all_cells_V": {"mean": -0.152, "standard_error": 0.068, "cells": 128, "mean_from_the_stack_with_no_layer": 0.113}, "r2SCAN": {"vacuum_step_hafnia_less_silica_eV": -1.335, "slab_gap_eV": 4.052, "highest_filled_state_shares": {"O": 0.96, "Si": 0.0, "Hf": 0.04, "Zr": 0.0, "Ga": 0.0}, "lowest_empty_state_shares": {"O": 0.35, "Si": 0.02, "Hf": 0.06, "Zr": 0.57, "Ga": 0.0}, "threshold_shift_V": 0.369, "largest_force_left_eV_per_angstrom": 0.1, "dopants": {"Ga": {"effective_coordination_number": 3.86, "oxygen_bond_angstrom": 1.867, "share_of_its_oxygens_on_Si": 0.5, "share_of_its_oxygens_on_Hf": 0.38}, "Zr": {"effective_coordination_number": 4.85, "oxygen_bond_angstrom": 2.055, "share_of_its_oxygens_on_Si": 0.6, "share_of_its_oxygens_on_Hf": 0.4}}, "Si_O_Si_bridges": 36, "oxygens_on_one_Si": 24, "O_O_bonds": 0}, "HSE06_on_that_structure": {"vacuum_step_hafnia_less_silica_eV": -1.415, "slab_gap_eV": 5.126}, "structure_from_the_learned_potentials": {"cell_angstrom": [10.5, 10.5, 29.0], "elements": "O Si Si Si O O O Si O O O O O O O Si O O Si Si O O Si O O Si O O Si O Si O Si O Si O O O Si O O O O O Si Si O O O Si O O O O Si O O Si O O O O O Si O Si O Si Si Si O O O O Hf O O O Hf Hf O Hf O Hf Hf O O Hf O O O O Hf O O O O Hf Hf O O O Hf O O Hf O O O O Hf O Hf Hf O O Hf Hf Hf O O O O O O O O O Hf O O Hf Hf Hf Hf O O O O Hf O O O O Zr O Zr O Zr O Zr O O O O O Zr Ga Zr O O O O O O O Ga", "tags": "00010101100101010011101101110001011110000001000010010101011110101100010112121211111222221212111212222222112122211212121121221211112122121122211111111111111111111111111", "positions_angstrom": [[7.743, 0.365, 5.541], [9.655, 6.299, 8.16], [7.18, 1.645, 6.416], [0.156, 6.555, 10.663], [1.966, 5.513, 5.743], [2.812, 3.642, 9.766], [10.245, 7.582, 7.375], [1.487, 9.015, 10.033], [9.356, 1.669, 10.316], [6.762, 8.245, 5.347], [7.498, 1.3, 7.994], [9.338, 1.972, 15.222], [8.402, 5.485, 7.509], [5.176, 8.372, 11.43], [0.429, 5.288, 8.081], [2.654, 3.956, 18.138], [3.124, 0.401, 6.767], [3.268, 7.054, 7.505], [0.269, 5.977, 15.566], [2.763, 2.655, 11.062], [5.274, 5.761, 12.019], [9.973, 4.476, 5.79], [4.468, 6.908, 11.279], [2.988, 6.88, 12.08], [5.882, 6.712, 7.334], [5.912, 4.92, 13.233], [7.436, 10.031, 10.031], [6.415, 0.456, 12.087], [1.796, 0.036, 7.637], [5.55, 1.588, 6.217], [4.544, 6.226, 8.092], [1.262, 7.431, 9.857], [3.195, 3.532, 8.184], [9.336, 6.667, 9.717], [10.029, 1.669, 13.765], [0.808, 7.587, 19.955], [3.753, 1.832, 14.51], [1.057, 1.199, 8.532], [6.973, 10.341, 8.543], [4.412, 6.795, 5.207], [4.245, 4.676, 7.71], [9.366, 8.758, 5.355], [4.045, 2.17, 8.292], [3.907, 1.61, 11.54], [7.913, 9.271, 5.936], [8.308, 4.665, 6.112], [7.144, 5.593, 5.308], [2.264, 9.379, 8.683], [2.931, 9.947, 15.666], [2.872, 6.86, 5.928], [5.365, 10.351, 8.185], [4.487, 6.537, 9.695], [7.734, 9.245, 7.584], [2.177, 9.219, 11.53], [6.051, 6.814, 5.722], [1.394, 1.756, 11.017], [7.751, 3.126, 6.086], [5.862, 9.403, 12.479], [0.175, 9.961, 10.193], [9.228, 9.256, 15.211], [10.472, 3.082, 13.194], [1.903, 3.441, 7.172], [4.887, 4.536, 14.466], [0.908, 4.65, 6.649], [0.443, 5.027, 10.97], [1.809, 7.935, 12.527], [0.64, 10.018, 6.666], [0.274, 8.526, 6.175], [4.538, 0.976, 7.335], [0.312, 1.1, 9.985], [1.712, 7.989, 5.537], [3.613, 4.122, 16.811], [0.34, 7.251, 12.171], [2.205, 5.642, 21.972], [2.077, 0.542, 18.294], [10.178, 2.147, 21.765], [8.309, 8.943, 18.999], [2.206, 9.143, 21.974], [4.855, 1.987, 19.591], [4.344, 5.655, 19.832], [6.14, 2.073, 18.021], [10.239, 2.696, 16.944], [0.845, 0.305, 19.958], [3.672, 9.141, 23.372], [6.336, 0.398, 22.27], [7.451, 2.149, 21.973], [4.923, 5.647, 21.788], [6.336, 7.396, 22.27], [6.338, 4.096, 16.561], [4.966, 0.395, 23.745], [0.9, 7.22, 16.469], [7.782, 3.898, 23.789], [2.043, 7.48, 18.222], [6.099, 3.792, 20.114], [3.599, 3.665, 19.489], [7.448, 9.148, 21.975], [3.554, 0.47, 19.968], [3.671, 2.141, 23.372], [8.928, 2.146, 23.353], [10.22, 7.397, 23.72], [7.78, 0.399, 23.788], [10.177, 5.646, 21.765], [3.67, 5.641, 23.37], [4.923, 9.147, 21.789], [1.717, 8.64, 13.965], [4.972, 2.57, 16.247], [2.523, 7.391, 23.788], [0.786, 0.642, 14.029], [2.524, 3.892, 23.788], [4.967, 7.393, 23.745], [1.092, 0.392, 22.253], [0.714, 9.184, 17.877], [4.583, 8.841, 16.223], [1.091, 3.891, 22.25], [0.757, 0.832, 16.736], [2.523, 0.391, 23.793], [7.216, 4.005, 18.396], [8.928, 5.645, 23.352], [5.091, 5.774, 16.139], [3.72, 7.101, 16.97], [10.222, 3.893, 23.721], [5.978, 7.435, 20.189], [10.219, 0.396, 23.72], [4.967, 3.895, 23.746], [3.444, 7.431, 19.864], [4.924, 2.148, 21.789], [8.216, 5.689, 18.843], [3.168, 9.272, 18.134], [4.531, 9.169, 19.746], [5.746, 9.112, 18.078], [2.206, 2.14, 21.974], [7.162, 7.246, 18.551], [1.091, 7.392, 22.25], [8.927, 9.146, 23.353], [10.203, 9.174, 19.666], [7.45, 5.647, 21.973], [2.302, 5.466, 18.629], [6.188, 0.316, 20.046], [7.781, 7.396, 23.787], [6.336, 3.897, 22.271], [10.176, 9.146, 21.765], [8.887, 2.992, 18.25], [9.39, 6.553, 14.981], [3.771, 1.576, 17.655], [7.805, 0.35, 15.266], [5.547, 5.718, 18.306], [5.288, 1.915, 13.036], [1.352, 5.708, 14.384], [7.609, 7.479, 14.728], [8.827, 0.847, 13.03], [0.589, 9.396, 15.743], [6.309, 3.495, 12.544], [0.113, 4.557, 16.356], [7.147, 8.767, 13.196], [4.612, 9.97, 13.386], [8.225, 0.548, 17.177], [2.786, 0.191, 13.821], [8.173, 0.645, 11.268], [1.116, 4.601, 12.779], [6.381, 9.568, 15.667], [2.743, 3.671, 12.331], [6.92, 6.923, 16.581], [7.128, 5.773, 13.837], [5.126, 7.408, 14.908], [1.48, 2.845, 18.148], [6.298, 1.735, 14.898], [7.119, 10.441, 18.44]]}, "structure_after_r2SCAN": {"cell_angstrom": [10.5, 10.5, 29.0], "elements": "O Si Si Si O O O Si O O O O O O O Si O O Si Si O O Si O O Si O O Si O Si O Si O Si O O O Si O O O O O Si Si O O O Si O O O O Si O O Si O O O O O Si O Si O Si Si Si O O O O Hf O O O Hf Hf O Hf O Hf Hf O O Hf O O O O Hf O O O O Hf Hf O O O Hf O O Hf O O O O Hf O Hf Hf O O Hf Hf Hf O O O O O O O O O Hf O O Hf Hf Hf Hf O O O O Hf O O O O Zr O Zr O Zr O Zr O O O O O Zr Ga Zr O O O O O O O Ga", "tags": "00010101100101010011101101110001011110000001000010010101011110101100010112121211111222221212111212222222112122211212121121221211112122121122211111111111111111111111111", "positions_angstrom": [[7.743, 0.365, 5.541], [9.655, 6.299, 8.16], [7.18, 1.645, 6.416], [0.168, 6.522, 10.648], [1.966, 5.513, 5.743], [2.837, 3.612, 9.778], [10.245, 7.582, 7.375], [1.52, 8.976, 10.04], [9.395, 1.618, 10.372], [6.762, 8.245, 5.347], [7.498, 1.3, 7.994], [9.434, 1.762, 15.241], [8.402, 5.485, 7.509], [5.202, 8.265, 11.402], [0.429, 5.288, 8.081], [2.745, 3.738, 18.138], [3.124, 0.401, 6.767], [3.268, 7.054, 7.505], [0.297, 5.808, 15.568], [2.819, 2.604, 11.067], [5.302, 5.628, 11.997], [9.973, 4.476, 5.79], [4.502, 6.799, 11.277], [3.023, 6.782, 12.058], [5.882, 6.712, 7.334], [5.979, 4.765, 13.178], [7.458, 10.008, 10.014], [6.476, 0.318, 12.116], [1.796, 0.036, 7.637], [5.55, 1.588, 6.217], [4.544, 6.226, 8.092], [1.284, 7.394, 9.845], [3.195, 3.532, 8.184], [9.343, 6.664, 9.716], [10.106, 1.482, 13.771], [0.902, 7.342, 19.933], [3.824, 1.656, 14.512], [1.057, 1.199, 8.532], [6.973, 10.341, 8.543], [4.412, 6.795, 5.207], [4.245, 4.676, 7.71], [9.366, 8.758, 5.355], [4.045, 2.17, 8.292], [3.976, 1.568, 11.56], [7.913, 9.271, 5.936], [8.308, 4.665, 6.112], [7.144, 5.593, 5.308], [2.264, 9.379, 8.683], [3.048, 9.732, 15.656], [2.872, 6.86, 5.928], [5.365, 10.351, 8.185], [4.495, 6.469, 9.691], [7.734, 9.245, 7.584], [2.231, 9.141, 11.534], [6.051, 6.814, 5.722], [1.463, 1.69, 11.012], [7.751, 3.126, 6.086], [5.937, 9.25, 12.46], [0.216, 9.927, 10.219], [9.357, 9.102, 15.171], [10.472, 2.904, 13.169], [1.903, 3.441, 7.172], [4.965, 4.312, 14.399], [0.908, 4.65, 6.649], [0.434, 4.983, 10.932], [1.851, 7.831, 12.503], [0.64, 10.018, 6.666], [0.274, 8.526, 6.175], [4.538, 0.976, 7.335], [0.347, 1.065, 10.0], [1.712, 7.989, 5.537], [3.678, 3.885, 16.79], [0.355, 7.223, 12.145], [2.29, 5.377, 21.958], [2.155, 0.31, 18.316], [10.263, 1.882, 21.751], [8.39, 8.658, 18.99], [2.291, 8.877, 21.961], [4.942, 1.757, 19.595], [4.436, 5.437, 19.821], [6.205, 1.862, 18.016], [10.365, 2.512, 16.939], [0.929, 0.043, 19.973], [3.756, 8.876, 23.358], [6.421, 0.133, 22.256], [7.536, 1.884, 21.959], [5.008, 5.382, 21.774], [6.421, 7.131, 22.257], [6.4, 3.854, 16.52], [5.051, 0.13, 23.731], [0.994, 7.028, 16.45], [7.867, 3.633, 23.775], [2.135, 7.261, 18.205], [6.209, 3.536, 20.109], [3.7, 3.436, 19.475], [7.533, 8.882, 21.962], [3.65, 0.231, 19.974], [3.756, 1.876, 23.358], [9.013, 1.881, 23.339], [10.305, 7.131, 23.706], [7.865, 0.134, 23.774], [10.262, 5.38, 21.751], [3.755, 5.376, 23.356], [5.008, 8.882, 21.775], [1.793, 8.492, 13.957], [5.028, 2.327, 16.264], [2.608, 7.126, 23.775], [0.893, 0.501, 14.018], [2.608, 3.626, 23.774], [5.052, 7.128, 23.732], [1.176, 0.126, 22.239], [0.78, 8.973, 17.878], [4.696, 8.592, 16.151], [1.176, 3.626, 22.236], [0.857, 0.625, 16.742], [2.608, 0.126, 23.779], [7.279, 3.761, 18.362], [9.013, 5.38, 23.339], [5.155, 5.53, 16.096], [3.835, 6.903, 16.952], [10.307, 3.628, 23.707], [6.054, 7.169, 20.159], [10.304, 0.131, 23.707], [5.052, 3.63, 23.733], [3.53, 7.203, 19.846], [5.009, 1.883, 21.776], [8.295, 5.451, 18.78], [3.234, 9.052, 18.144], [4.609, 8.931, 19.729], [5.814, 8.892, 18.033], [2.291, 1.875, 21.961], [7.216, 6.978, 18.499], [1.176, 7.127, 22.237], [9.012, 8.88, 23.339], [10.291, 8.915, 19.658], [7.535, 5.382, 21.96], [2.416, 5.254, 18.61], [6.282, 0.063, 20.034], [7.866, 7.131, 23.773], [6.421, 3.632, 22.257], [10.261, 8.881, 21.751], [8.963, 2.764, 18.189], [9.387, 6.39, 15.09], [3.843, 1.346, 17.665], [7.908, 0.136, 15.272], [5.623, 5.447, 18.282], [5.378, 1.793, 13.053], [1.301, 5.581, 14.312], [7.629, 7.323, 14.697], [8.906, 0.646, 13.048], [0.698, 9.202, 15.742], [6.406, 3.344, 12.491], [0.211, 4.375, 16.348], [7.23, 8.554, 13.09], [4.712, 9.783, 13.419], [8.26, 0.303, 17.183], [2.882, 0.017, 13.815], [8.238, 0.535, 11.29], [1.06, 4.458, 12.733], [6.575, 9.205, 15.582], [2.743, 3.616, 12.334], [6.91, 6.693, 16.543], [7.195, 5.602, 13.797], [5.167, 7.167, 14.833], [1.562, 2.638, 18.184], [6.35, 1.458, 14.922], [7.222, 10.145, 18.464]]}, "run_times": ["melt and quench of 2 cells with the learned potential PET-MAD, 64 runs (167 atoms): 3,161 to 8,061 s each on 4 vCPUs (AMD EPYC).", "r²SCAN relaxation, 128 runs (167 atoms): 102 to 1,540 s each on 16 vCPUs (AMD EPYC, Intel Xeon).", "HSE06 single point, 4 runs (167 atoms): 429 to 644 s each on 16 vCPUs (AMD EPYC)."]}